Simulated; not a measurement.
{"formula": "CuGaO2", "space_group": "R-3m", "property": "point defect", "of": {"defect": "Cu vacancy"}, "method": {"name": "r²SCAN supercell at one k-point, searched from several starting structures in PBEsol, corrected for its size, and set against HSE06's band edges", "program": "VASP 6.6.1, with our DFT code for the band edges and the permittivity, and pydefect 0.10.1 for the correction", "known_error": "This sort of defect wasn't checked systematically, but donors' levels deeper than 0.1 eV were 0.4 eV from measured ones on average, and anion vacancies' 0.6 eV; formation energies were 0.5 eV off for Schottky and Frenkel pairs, nearly all in halides, and a like calculation of neutral oxygen vacancies was 0.8 eV off."}, "notes": ["Charges from +1 to −1 were calculated, in a supercell of 80 atoms whose images lie 10.3 Å apart. There, at one mean-value k-point, away from Γ, VASP relaxed nine defect structures with PBEsol, and then, with r²SCAN, the best at each charge that the defect held. A relaxation stops, often at its first step in the second functional, once it is predicted to gain under 4 meV more in the first or 8 meV in the second, and that gain is counted. One that runs out of steps may have up to 50 meV left. The size correction (after Kumagai and Oba) uses a static permittivity of 6.9 to 11.3 by axis.", "The remaining notes are on the crystal's structure and ground state.", "r²SCAN puts Cu's and Ag's filled d levels too high, so such a compound's gap is typically 0.8 to 1.5 eV too narrow, and can close."], "caution": "Some of these results are doubtful; see the notes after them.", "structure": {"cell": {"a": 2.966, "c": 17.149}, "sites": [["Cu", "3a", 0, 0, 0], ["Ga", "3b", 0, 0, 0.5], ["O", "6c", 0, 0, 0.1079]], "relaxed_in": "r²SCAN", "starting_structure": "a calculated one from the Materials Project"}, "values": {"host_band_gap_eV": 2.45, "stable_charges": [0, -1], "further_charges_may_be_stable": true, "transition_levels": [{"charges": "0/-1", "above_valence_band_eV": null, "below_conduction_band_eV": null}], "formation_energy_with_fermi_level_at_valence_band_top_eV": {"0": null, "-1": 1.91}, "formation_energy_with_fermi_level_in_mid_gap_eV": 0.69, "growth_for_these_energies": {"favours_the_defect": "most", "chemical_potentials_from_elements_at_0_K_eV": {"Cu": -0.1}, "in_equilibrium_with": ["solid CuO from the Materials Project", "solid Ga₂O₃ from the Materials Project"]}, "opposite_growth": {"chemical_potentials_from_elements_at_0_K_eV": {"Cu": 0.0}, "in_equilibrium_with": ["elemental Cu"], "adds_to_formation_energy_eV": 0.1}}, "ground_state": {"method": "r²SCAN", "program": "our DFT code", "energy_above_hull_meV_per_atom": 0, "magnetic_order": "none"}, "notes_on_the_results": {"notes": ["Aligned by the mean electrostatic potential, HSE06's valence-band top lies 0.83 eV below r²SCAN's, and its conduction-band bottom 0.31 eV above r²SCAN's, whose gap is 1.31 eV with the supercell's settings. Unless it is said below, a deep level stays put while those edges move, so its depth changes by that edge's shift.", "The level (0/−1) isn't settled: at a charge of 0, no state was found that holds its hole, but with a calculated band mass of 2.9 free-electron masses that would be bound too tightly for a hydrogen-like model. It isn't known whether the defect can turn positive.", "At a charge of −1, its 2 nearest O (at first 1.85 Å away) move by under 0.05 Å on average.", "These further numbers aren't settled. By r²SCAN's own states, at +1, 0 and −1, (0/−1) lies 4.68 eV inside the valence band. A level so far inside a band says little of the defect, since one of its two states is then far from the lowest at its charge.", "These numbers aren't settled, and are only for information. With the Fermi level at the valence-band top, the formation energy came out at 1.66 eV or less at a charge of 0. A bound isn't a run's energy, but that of the next charge with a weakly bound carrier added.", "With the Fermi level at the valence-band top, the formation energy is 4.90 eV at a charge of +1. By these runs that charge is never stable, and in a larger cell the defect may not keep it.", "O₂ is taken as no richer than at 1000 K and 1 bar, and all else is at 0 K. With the Fermi level less than 0.54 eV below the conduction-band bottom its energy is below zero, so it would form until it had pushed the Fermi level back.", "HSE06 often makes so wide a gap too narrow, by a few tenths of an eV or, in the widest, by over 2 eV, so levels may lie further from one edge or both than is given, and one just inside the true gap may be missed. The edges' error also passes into the formation energies of charged states, and of those with a shallow or localised carrier."]}, "run_times": {"this_property": ["Our DFT code, r²SCAN single point (4 atoms, 256 k-points): 2 s on 4 vCPUs (AMD EPYC).", "Our DFT code, HSE06 single point with band energies (4 atoms, 432 k-points, bands at 2 k-points): 19 s on 16 vCPUs (AMD EPYC).", "Our DFT code, r²SCAN single point with band energies (4 atoms, 400 k-points, bands at 4 k-points): 3 s on 4 vCPUs (AMD EPYC).", "Our DFT code, r²SCAN DFPT Γ-point phonons, permittivity and Born charges with their ground state (4 atoms, 432 k-points, further k-points of its own for the field's response): 21 s on 4 vCPUs (AMD EPYC).", "pydefect, finite-size charge corrections, 8 runs: 2 to 4 s each on 4 vCPUs (AMD EPYC), summing to 22 s.", "Its runs, timed or not, include those on the perfect crystal, and any on an element, but not those behind its hull of competing phases."]}}